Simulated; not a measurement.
{"formula": "Mg2SnO4", "space_group": "Pbam", "property": "band gap under pressure", "method": {"name": "r²SCAN, from cells of slightly less and more volume with the shape and atoms relaxed, at 0 K", "program": "dft", "known_error": "In our tests of r²SCAN on nine mostly stiff crystals without moments, the gap's dE/d ln V was on average 1.0 eV from the measured one and its dE/dP 7 meV per GPa, though a soft crystal's error per GPa can be many times that."}, "notes": ["The slopes leave out spin–orbit coupling, which can change them.", "The remaining notes are on the crystal's structure and ground state.", "The gap in r²SCAN is typically 20 to 30% too narrow, by our tests."], "caution": "The crystal's structure or ground state is in some doubt; see the notes after the results.", "structure": {"cell": {"a": 5.149, "b": 9.828, "c": 3.069}, "sites": [["Mg", "4g", 0.0191, 0.288, 0], ["Sn", "2b", 0, 0, 0.5], ["O", "4g", 0.2097, 0.0886, 0], ["O", "4h", 0.2196, 0.8243, 0.5]], "relaxed_in": "r²SCAN", "starting_structure": "a calculated one from the Alexandria database"}, "values": {"gap_slope_with_pressure_meV_per_GPa": 53.0, "gap_slope_with_log_volume_eV": -7.9, "least_direct_gap_slope_with_log_volume_eV": -7.9, "hydrostatic_bulk_modulus_GPa": 149}, "ground_state": {"method": "r²SCAN", "program": "dft", "energy_above_hull_meV_per_atom": 43, "band_gap_eV": 3.74, "band_gap_with_spin_orbit_eV": 3.75, "magnetic_order": "none"}, "notes_on_the_results": {"notes": ["With 2% less and more volume (steps of 0.02 in ln V), and the shape and atoms relaxed, the pressure changes by +3.08 and −2.88 GPa, which is a bulk modulus of 149 GPa. Each 1% of volume changes a by 0.37%, b by 0.32% and c by 0.32%.", "The r²SCAN gap changes by +159 meV when squeezed and by −157 meV when stretched, so dE/d ln V is −7.90 eV and dE/dP is 53.0 meV per GPa.", "The gap stays direct, so the least direct gap has nearly the same slope.", "The remaining notes are on the crystal's structure and ground state.", "The crystal lies 43 meV per atom above another structure of this formula, one from Alexandria in space group P4_122."]}, "run_times": {"this_property": ["r²SCAN relaxation in a fixed cell, 6 runs (14 atoms, 252 k-points): from 7 s (2 steps) to 12 s (4 steps) on 16 vCPUs (AMD EPYC), summing to 60 s.", "r²SCAN single point with band energies, 3 runs (14 atoms, 64 k-points, bands at 44 k-points): 8 to 12 s each on 4 vCPUs (AMD EPYC), summing to 30 s.", "Together these used 18 vCPU-minutes."]}}